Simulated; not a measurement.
{"formula": "ScAu2Al", "space_group": "Fm-3m", "property": "phonon-limited electrical resistivity", "method": {"name": "An attempt at harmonic phonons and their coupling to the electrons by linear response in PBEsol, with spin–orbit coupling, and then at the Boltzmann equation, whose result our own script scales to the converged plasma energy", "program": "dft"}, "notes": ["The second relaxation has no spin–orbit coupling.", "It's in PBEsol since we don't run r²SCAN's linear response with spin–orbit coupling."], "caution": "Some of these results are doubtful; see the notes after them.", "structure": {"cell": {"a": 6.549}, "sites": [["Sc", "4a", 0, 0, 0], ["Au", "8c", 0.25, 0.25, 0.25], ["Al", "4b", 0.5, 0.5, 0.5]], "relaxed_in": "r²SCAN", "starting_structure": "a calculated one from the Materials Project"}, "values": {"resistivity_300K_microohm_cm": null}, "ground_state": {"method": "r²SCAN", "program": "dft", "energy_above_hull_meV_per_atom": 30, "magnetic_order": "none"}, "notes_on_the_results": {"notes": ["No value is given. Its phonons are real at the calculated wavevectors but come out imaginary between them, as they do in a crystal that is nearly unstable, or on a mesh that is too coarse. One such is 1.0i meV, which may be a real instability or the interpolation's fault. There were 4 runs, in which the phonons' mesh, the k-points and the Fermi surface's mesh stood for supercells of the following widths. At 14, 41 and 101 Å, some phonons came out imaginary between the calculated wavevectors. At 18, 37 and 110 Å, some phonons came out imaginary between the calculated wavevectors, and λ was 1.71. At 23, 46 and 110 Å, a calculated phonon was imaginary, at 0.5i meV. At 23, 69 and 110 Å, some phonons came out imaginary between the calculated wavevectors. No larger mesh was tried, by our limits on a calculation's memory and time. The last run that gave numbers is the one at 18, 37 and 110 Å.", "The run's numbers follow all the same. They may be far off.", "The DFT code relaxed the crystal again in PBEsol, where its volume is 1.8% smaller. Linear response gave its harmonic phonons and their coupling to the electrons, with spin–orbit coupling, on a mesh that stands for a supercell 18 Å wide. The electrons' smearing of 0.4 eV, with which the phonons were calculated, can hide a weak charge-density wave. For the sums over the Fermi surface, the phonons and their coupling were interpolated onto a much denser mesh.", "By the Boltzmann equation, phonons give a perfect crystal 56.5 μΩ cm at 300 K.", "Carriers, in PBEsol: a plasma energy of 5.92 eV, 0.49 states per eV per atom at the Fermi level, and a root mean square speed of 0.69 × 10⁶ m/s. The density of states is averaged over much less than 0.1 eV, and a mean over that range differs from it.", "Scattering: λ = 1.71, and λ_tr = 1.83 with each collision counted by how much it turns the current. Half of λ_tr comes from phonons under 3.1 meV. Phonons this soft may be real, or too soft. In our test, r²SCAN gave Cd such phonons, and two to three times its measured resistivity. The lifetime, by Drude's formula, is 2.47 fs.", "In μΩ cm, the resistivity is 1207 λ_tr over the square of the plasma energy in eV, times 0.99 for how fully 300 K excites the phonons, and times 0.90 for the rest: the current favours the states that scatter least, and the bands change within kT of the Fermi level. With only the temperature and the phonons' excitation changed, as in Ziman's formula, it rises by 0.339% per K at 300 K, and falls to 13.5 μΩ cm at 77 K, where that formula errs high. Half of the resistivity at 77 K comes from phonons under 2.9 meV.", "The mean free path, weighted by the current, is 2.12 nm. That is so short that a real crystal's resistivity would begin to saturate, below this value. A square wire 8 nm wide along an edge of the cubic cell would have 65.5 μΩ cm, if its walls scatter every electron diffusely. Wires in other directions may differ: in our two tests on cubic metals, they gave up to 7% more in NiAl, and about twice as much in ReO₃.", "By Drude's formula, the resistivity is scaled from the plasma energy on the Fermi surface's mesh to the converged one. The mean free path isn't scaled, and its change with the mesh isn't given. With an eighth of the points on the mesh for the Fermi surface, the resistivity comes out within 1%, and the wire's differs by 1%. The full mesh's density of states is within 3% of the converged one. These numbers are from the run at 18, 37 and 110 Å. The usual correction of the interpolated phonons, from a finer mesh of k-points, couldn't be had, so they are interpolated plainly, which can put λ a fifth or more off.", "Its λ is over 1.3, and one so large is often overstated. In our test, three compounds with one got about two to three times the λ that measurements give. The resistivity rises with λ."], "on_the_method": {"known_error": "In our tests on 16 heavy metals it gave 0.6 to 1.3 times the measured resistivities, and typically 0.85 times. Those runs had passed the checks that this one failed."}}, "run_times": {"this_property": ["PBEsol single point (4 atoms, 5×5×5 k-mesh): 3 s on 4 vCPUs (Intel Xeon).", "PBEsol relaxation, 2 runs (4 atoms): 9 s (8×8×8 k-mesh, 5 steps) and 14 s (15×15×15 k-mesh, 4 steps) on 4 vCPUs.", "PBEsol+SOC DFPT electron–phonon coupling with its ground state, Boltzmann resistivity and Eliashberg equations, completed despite an imaginary phonon, 3 runs (4 atoms): from 9.4 min (10×10×10 k-mesh, 5×5×5 q-mesh, 24×24×24 fine k- and q-mesh) to 14 min (15×15×15 k-mesh, 5×5×5 q-mesh, 24×24×24 fine k- and q-mesh) on 60 vCPUs (Intel Xeon), summing to 35 min.", "PBEsol+SOC DFPT electron–phonon coupling with its ground state, Boltzmann resistivity and Eliashberg equations (4 atoms, 8×8×8 k-mesh, 4×4×4 q-mesh, 24×24×24 fine k- and q-mesh): 4.5 min on 60 vCPUs (Intel Xeon).", "Together these used 40 vCPU-hours."]}}